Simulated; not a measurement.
{"material": "amorphous Co₄₅B₂₂Fe₁₈Sc₁₅", "nominal_atomic_percent": {"B": 22.0, "Co": 45.0, "Fe": 18.0, "Sc": 15.0}, "how_its_cells_were_made": "The learned potential PET-OMat-S 1.0 cooled 4 melts of about 100 atoms (starting temperature 2600 to 3200 K) at 71 to 88 K/ps, with its pressure corrected to DFT's, to 45% of their starting temperature, and then to 300 K in a few ps. VASP, in r²SCAN at one k-point, with collinear spin from a ferromagnetic start, then relaxed each glass's atoms and volume at 0 K. So fast a quench leaves more disorder than a real glass has, and the composition may really crystallise or unmix.", "cell": "Number 2 of 4. One cell's values scatter about the glass's.", "atoms_in_the_cell": {"B": 22, "Co": 45, "Fe": 18, "Sc": 15}, "structure": {"method": "A learned potential's quench, relaxed in r²SCAN by VASP.", "cubic_cell_side_angstrom": 10.45, "positions_angstrom": {"B": [[9.09, 2.68, 6.96], [5.18, 7.53, 8.92], [8.19, 6.29, 6.16], [3.5, 6.89, 3.39], [8.45, 8.96, 10.28], [5.29, 8.42, 10.41], [7.86, 1.12, 1.4], [9.18, 7.4, 5.12], [2.11, 7.67, 0.62], [8.68, 9.46, 8.4], [0.07, 6.73, 4.18], [9.5, 3.37, 4.05], [5.84, 8.09, 1.58], [4.21, 3.46, 7.93], [2.97, 10.43, 9.52], [5.92, 3.12, 4.18], [2.06, 5.73, 6.62], [4.58, 5.14, 0.83], [6.2, 4.43, 0.76], [0.63, 0.33, 6.62], [3.25, 4.09, 0.44], [1.65, 9.28, 8.96]], "Co": [[2.13, 3.41, 9.3], [7.53, 2.87, 0.41], [8.33, 4.57, 7.15], [1.53, 7.49, 2.62], [4.62, 8.53, 7.36], [4.92, 2.92, 5.99], [9.42, 8.39, 3.36], [8.11, 5.22, 0.8], [3.57, 1.64, 8.17], [2.99, 5.36, 2.14], [1.65, 9.68, 0.61], [8.4, 8.13, 6.92], [4.71, 3.23, 1.86], [5.67, 4.62, 7.42], [10.18, 9.76, 9.72], [6.6, 4.82, 5.3], [1.06, 7.42, 9.31], [1.89, 3.34, 1.67], [6.29, 1.62, 2.55], [0.73, 4.9, 3.29], [6.97, 10.2, 7.45], [6.55, 6.71, 7.47], [5.14, 7.92, 3.44], [8.0, 2.93, 5.31], [6.67, 9.83, 0.68], [7.8, 7.63, 1.2], [6.0, 6.4, 10.41], [0.84, 2.61, 7.43], [10.4, 6.52, 6.54], [4.81, 0.44, 6.49], [7.08, 4.66, 9.18], [3.39, 8.45, 9.62], [4.0, 7.24, 1.33], [2.7, 1.39, 2.67], [1.29, 0.88, 8.83], [4.55, 1.3, 3.98], [8.99, 5.28, 4.6], [7.26, 7.31, 4.62], [10.31, 7.99, 0.97], [8.91, 1.45, 3.21], [10.19, 1.86, 5.46], [2.76, 3.94, 6.78], [0.15, 9.05, 7.52], [6.93, 8.52, 9.05], [9.5, 0.92, 7.84]], "Fe": [[2.2, 7.65, 7.19], [4.95, 3.6, 9.76], [5.07, 10.29, 9.05], [0.74, 8.48, 5.3], [0.88, 5.19, 8.19], [0.54, 4.24, 5.62], [3.13, 1.77, 0.23], [7.55, 3.57, 2.93], [9.32, 6.28, 2.45], [6.58, 1.17, 5.14], [5.67, 1.51, 0.24], [9.08, 9.95, 1.52], [6.09, 9.0, 5.65], [9.6, 3.75, 1.89], [2.67, 9.98, 7.29], [0.78, 2.46, 3.47], [8.04, 0.66, 9.74], [2.0, 6.36, 4.73]], "Sc": [[8.88, 10.13, 5.49], [9.5, 3.41, 9.23], [4.53, 6.46, 5.8], [0.85, 5.44, 0.56], [3.47, 5.8, 9.01], [3.44, 9.13, 4.71], [3.39, 3.94, 4.1], [4.11, 9.93, 1.54], [6.01, 5.78, 2.78], [0.21, 1.54, 0.76], [0.79, 10.2, 3.21], [8.92, 6.75, 9.03], [2.41, 1.58, 5.56], [6.97, 9.65, 3.17], [6.72, 2.24, 7.89]]}}, "density": {"method": "The volume that VASP's r²SCAN gave after the learned potential's quench.", "known_error": "Against 31 measured amorphous metals it was 3% high on average, and its root-mean-square error in a change was 9%.", "g_per_cm3": 6.65}}